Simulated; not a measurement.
{"formula": "KCd2IO6", "space_group": "R3", "property": "effective masses", "method": {"name": "r²SCAN without spin–orbit coupling or phonons, as the bare bands' conductivity masses, averaged over each edge's carriers at 300 K", "program": "The DFT code and BoltzTraP2 26.3.1", "known_error": "We have no test on bands as narrow as its holes', whose masses depend strongly on the functional, and whose real carriers often hop as small polarons, while in our tests the electrons' masses of 12 semiconductors were 8% off HSE06's."}, "notes": ["A carrier's mass is the harmonic mean over directions.", "The distance to the next band is the least at one k-point, among the states within 0.1 eV of the edge.", "Coordinates of k are in the reciprocal axes of the conventional cell.", "The remaining notes are on the crystal's structure and ground state.", "The gap of an oxide of Zn, Cd, In or tetravalent Sn in r²SCAN is often half the real one."], "values": {"electron_mass_mₑ": 0.34, "electron_masses_by_direction_mₑ": {"in the ab plane": 0.34, "along c": 0.36}, "electron_density_of_states_mass_mₑ": 0.34, "effective_density_of_conduction_states_at_300_K_per_cm3": 4.9e+18, "conduction_bottom_at": "Γ", "distance_to_the_next_conduction_band_eV": 3.5, "hole_mass_mₑ": 15, "hole_masses_by_direction_mₑ": {"in the ab plane": 14, "along c": 16}, "hole_density_of_states_mass_mₑ": 25, "effective_density_of_valence_states_at_300_K_per_cm3": 3.1e+21, "valence_top_at": "zone-boundary point k = (0.5, 0, 0.5)", "distance_to_the_next_valence_band_eV": 0.0}, "structure": {"cell": {"a": 5.718, "c": 15.212}, "sites": [["K", "3a", 0, 0, 0], ["Cd", "3a", 0, 0, 0.2117], ["Cd", "3a", 0, 0, 0.7271], ["I", "3a", 0, 0, 0.5198], ["O", "9b", 0.0555, 0.3866, 0.1188], ["O", "9b", 0.0903, 0.6962, 0.2637]], "relaxed_in": "r²SCAN", "starting_structure": "a calculated one from the Alexandria database"}, "ground_state": {"method": "r²SCAN", "program": "dft", "energy_above_hull_meV_per_atom": 0, "magnetic_order": "none"}, "run_times": {"this_property": ["r²SCAN single point with band energies, 4 runs (10 atoms, 4×4×4 k-mesh): from 4 s (bands at 1 k-point) to 12 s (bands at 102 k-points) on 4 vCPUs (AMD EPYC), summing to 31 s.", "r²SCAN single point with band energies, 3 runs (10 atoms, 4×4×4 k-mesh): from 11 s to 16 s (both of those: bands at 320 k-points) on 16 vCPUs, summing to 41 s.", "BoltzTraP2, band interpolation and Boltzmann transport (10 atoms, 4 bands, 467 irreducible k-points): 24 s on 4 vCPUs (AMD EPYC).", "Together these used 15 vCPU-minutes."]}}